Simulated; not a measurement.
{"formula": "Ag4AuAl", "space_group": "Cmmm", "property": "electric field gradients and quadrupole couplings", "method": {"name": "r²SCAN", "program": "dft", "known_error": "These runs use's own PAW data, which differ from the ground state's."}, "notes": ["The gradients are for atoms at rest. Vzz is the tensor's principal value of largest size. A coupling is the size of eQVzz/h, for the isotope's tabulated quadrupole moment Q (Stone, IAEA, INDC(NDS)-0833, 2021). A site's number counts its element's sites in the structure's order.", "Spin–orbit coupling is left out, which can move the gradients at and beside Au. In our tests it moved some heavy elements' by next to nothing, and Bi's in Bi₂Se₃ by over half."], "caution": "Some of these results are doubtful; see the notes after them.", "structure": {"cell": {"a": 3.973, "b": 12.774, "c": 3.989}, "sites": [["Ag", "4i", 0, 0.3333, 0], ["Ag", "4j", 0, 0.1639, 0.5], ["Au", "2a", 0, 0, 0], ["Al", "2c", 0.5, 0, 0.5]], "relaxed_in": "r²SCAN", "starting_structure": "a calculated one from the Alexandria database"}, "values": {"sites": {"Ag1": {"Vzz_1e21_V_per_m2": -1.61, "asymmetry": 0.67}, "Ag2": {"Vzz_1e21_V_per_m2": -1.93, "asymmetry": 0.89}, "Au": {"Vzz_1e21_V_per_m2": -10.2, "asymmetry": 0.19, "Vzz_axis": "along b", "isotope": "197Au", "quadrupole_coupling_size_MHz": 135, "highest_NQR_line_MHz": 68.1}, "Al": {"Vzz_1e21_V_per_m2": -0.16, "asymmetry": 0.37, "isotope": "27Al", "quadrupole_coupling_size_MHz": 0.574, "highest_NQR_line_MHz": 0.168}}}, "ground_state": {"method": "r²SCAN", "program": "dft", "energy_above_hull_meV_per_atom": 56, "magnetic_order": "none"}, "notes_on_the_results": {"notes": ["By Löwdin's projections in the DFT code, Au's d orbitals hold 9.69 electrons, and dxy + dx²−y² − (dxz + dyz)/2 − dz² is −0.07, with z along the axis of Vzz. These counts move charge from anions to cations, so they compare only between sites with like neighbours, and to about 0.03 electron. A positive imbalance makes Vzz more positive, but uneven p orbitals, which aren't counted, often outweigh it.", "The gradient at Au is less sure than the known error says. Those of linear gold(I) were 11 to 38% too small, and those of square-planar gold(III) up to 1.9 mm/s off, most of all where the measured one is near zero.", "At Ag1, Ag2 and Al, a coarser mesh of k-points may change the gradient by up to a quarter, or by 0.04 × 10²¹ V/m² where it is small.", "Where the asymmetry is near 1, Vzz's sign and axis say little."]}, "run_times": {"this_property": ["r²SCAN single point with electric field gradients (6 atoms, 3,822 k-points): 54 s on 4 vCPUs (Intel Xeon).", "r²SCAN single point with electric field gradients on a coarser k-mesh as a check (6 atoms, 1,920 k-points): 71 s on 4 vCPUs (Intel Xeon).", "r²SCAN single point (6 atoms, 864 k-points): 26 s on 4 vCPUs (AMD EPYC).", "Together these used 10 vCPU-minutes."]}}